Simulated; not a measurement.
{"formula": "RbAgMnCl6", "space_group": "C2", "property": "magnetic ground state among collinear orders", "method": {"name": "r²SCAN+U+rVV10 (U = 1.7 eV on Mn)", "program": "dft", "known_error": "On oxides and halides with a U in our tests, it told rightly whether a magnet has a net moment or is an antiferromagnet in 158 of 184, missed measured ordered moments by 0.3 μB on average, and gave an order to 10 of 11 that really have none. Its competing phases and elements may have used any of our builds. Put on one zero, their energies agreed within 0.13 meV per atom in nine of ten, but about one magnetic run in fifty ended in another state."}, "notes": ["The moments are spins alone, and a site's is that within a sphere whose radius is about 0.4 of its atom's shortest bond.", "A label such as Cl3 counts that element's sites, in the structure's order.", "With a U, an order of the d orbitals can distort a crystal far more than it really does."], "caution": "Some of these results are doubtful; see the notes after them.", "values": {"magnetic_order": "antiferromagnetic", "kind_of_order_is_decided_in_this_method": false, "net_moment_μB_per_formula_unit": 0.0, "site_moments_μB": {"Ag": [0.37, -0.37], "Mn": [3.77, -3.77], "Cl3": [0.09, -0.09], "Cl2": [0.03, -0.03], "Cl1": [0.05, -0.05]}, "list_of_orders": [{"order": "parallel spins on Mn with Ag opposed", "energy_meV_per_magnetic_atom": 0}, {"order": "spins opposed in none of the Mn–Mn pairs at 6.58 Å and all at 7.09 Å", "energy_meV_per_magnetic_atom": 0.8}, {"order": "spins opposed in 2/3 of the Mn–Mn pairs at 6.58 Å and all at 7.09 Å", "energy_meV_per_magnetic_atom": 42}, {"order": "spins opposed in 2/3 of the Mn–Mn pairs at 6.58 Å and none at 7.09 Å", "energy_meV_per_magnetic_atom": 42}, {"order": "the ground state's order (spins opposed in 2/3 of the Mn–Mn pairs at 6.58 Å and half at 7.09 Å)", "energy_meV_per_magnetic_atom": 42}]}, "structure": {"cell": {"a": 7.01, "b": 10.61, "c": 7.094, "beta": 95.81}, "sites": [["Rb", "2a", 0, 0, 0], ["Ag", "2b", 0, 0.6865, 0.5], ["Mn", "2b", 0, 0.3426, 0.5], ["Cl", "4c", 0.1205, 0.5056, 0.7017], ["Cl", "4c", 0.1513, 0.2004, 0.7034], ["Cl", "4c", 0.1941, 0.839, 0.6887]], "relaxed_in": "r²SCAN+U+rVV10 (U = 1.7 eV on Mn)", "starting_structure": "a calculated one from the Alexandria database"}, "ground_state": {"method": "r²SCAN+U+rVV10", "program": "dft", "energy_above_hull_meV_per_atom": 67}, "notes_on_the_results": {"notes": ["By their coarse meshes of k-points, the list's energies can be several meV off.", "The crystal's relaxation began in space group P312 with 9 atoms in the primitive cell, and didn't keep that symmetry.", "The magnetic order is undecided, since a start with parallel spins from this structure ends lower. The values are for the lowest order that the search found. Spins are opposed in all of the Mn–Mn pairs at 6.36 Å and in none at 7.01 Å.", "This is the lowest state, but for one that is told of below, found from 20 collinear starts. The list's distances and energies, per Mn, are from rougher runs with fewer k-points, on one structure from earlier in the search, far from the final one. With the two compared states relaxed and with the full k-points, this state lies 243 meV per Mn below the state whose large Mn spins are parallel. In the list, the states at 0 and +42 are metals.", "This order ends lower than in the list, after a relaxation that strains the crystal by up to 8.9% and shifts atoms by up to 0.15 Å.", "A start with parallel spins that is relaxed from this order's structure ends 0.6 meV per Mn below it, whether or not its spins stayed parallel, which leaves the order in doubt. So the larger difference holds a change of structure, and isn't only a coupling of the spins.", "The starting structure's symmetry leaves electrons in a partly filled degenerate level, which this order's lower symmetry splits. Parallel spins weren't found with it split alike, so the difference between the two isn't a coupling of spins alone.", "The spins lie far apart for so large a coupling. So the final difference probably comes from a distortion or a state that only one of the orders reached.", "The electrons with a U may settle in several states, and this is the lowest that a search found in this cell. The orbitals with a U have less symmetry than the starting structure, and the atoms were free to follow.", "The crystal has moments on Ag, which has no U, and in our tests on such compounds the gap in r²SCAN+U+rVV10 was typically a third of HSE06's."]}}